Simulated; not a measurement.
{"material": "amorphous La₅₁Ti₃₂Al₁₇ oxide", "family": "optical oxide films and glasses", "design": {"base": "La", "second": "Al", "second_percent": 17, "third": "Ti", "third_percent": 32, "fourth": null, "fourth_percent": 0}, "nominal_atomic_percent": {"Al": 6.39, "La": 19.17, "O": 62.41, "Ti": 12.03}, "method": "The learned potential PET-MAD-S 1.6 cooled 6 melts of about 102 atoms (starting temperature 3500 to 4100 K) at 76 to 89 K/ps, with its pressure corrected to DFT's, to 45% of their starting temperature, and then to 300 K in a few ps. r²SCAN+rVV10 then relaxed each glass's atoms and volume at 0 K. Springs kept the hot anions from pairing. So fast a quench leaves more disorder than a real glass has, and the composition may really crystallise or unmix. VASP then calculated the cells in r²SCAN+rVV10 at one k-point, without spin. A cell counts as relaxed if no force is over 0.15 eV/Å. A learned potential proposes how the ions follow a strain or a field, and directions in which it slides are pinned. That can leave one cell's modulus a fifth too high. The moduli are Voigt's averages, an upper bound. Neighbours are counted within 1.32 times the cation's usual distance to its three nearest anions, and their means are over the cations. The mean bond length averages each kind of bond's median. The formation energy is from the elements' crystals and molecules, whose runs had their own cutoff and k-meshes, with no correction. The electrons' responses are plain r²SCAN's. The spectrum is of independent electrons on a finer mesh, with the empty bands raised by HSE06's shift. Tauc's line is fitted where α is 30,000 to 200,000 per cm, and no gap is given where it ends well below the cells' lowest transitions. The index is at 633 nm, from ε∞ in a finite field, with that spectrum's dispersion.", "check_against_measurements": {"summary": "Against measurements on dense films and bulk glasses of oxides and oxynitrides, this method's mean error, and its root-mean-square error in a change, were: density 1% low and 5% (45 cases); Young's modulus 18% low and 21% (29 cases); index 1% high and 3% (34 cases); dielectric constant κ 3% low and 37% (76 cases); Tauc gap 13% low and 23% (31 cases, and 1 with no value). Over amorphous materials of all sorts, they were 1% high and 2% for 50 bond lengths, and 1% high and 13% for 53 coordination numbers. No formation energy or thermal conductivity was compared.", "properties": {"density": {"bar": "met", "least_change_taken_as_resolved": "12%"}, "Young's modulus": {"bar": "missed, with an error in a change of 21% (23% among films), against a bar of 11% and 64% for predicting no change", "least_change_taken_as_resolved": "26%"}, "refractive index": {"bar": "missed, with an error in a change of 4.1% among films, against a bar of 3.5% and 19% for predicting no change", "least_change_taken_as_resolved": "7%"}, "dielectric constant κ": {"bar": "missed, with an error in a change of 37% (45% among films), against a bar of 15% and 90% for predicting no change", "least_change_taken_as_resolved": "57%"}, "Tauc gap": {"bar": "missed, with an error in a change of 23%, against a bar of 9% and 39% for predicting no change", "least_change_taken_as_resolved": "26%"}, "mean bond length": {"bar": "missed, with an error in a change of 2.7% among films, against a bar of 2% and 22% for predicting no change", "least_change_taken_as_resolved": "4%"}, "mean coordination number": {"bar": "missed, with an error in a change of 13% (15% among films), against a bar of 10% and 69% for predicting no change", "least_change_taken_as_resolved": "17%"}}}, "known_limit": "In the comparison with measurements, five of nine films with much La or Zr had a calculated κ of 1.6 to 1.8 times the measured one, though two of LaLuO₃ had a third too little. So a rise in κ that comes from adding either may not be real.", "density_g_per_cm3": {"mean": 5.223, "standard_error": 0.031, "cells": 6}, "youngs_modulus_gpa": {"mean": 89.651, "standard_error": 4.335, "cells": 6}, "refractive_index": {"mean": 2.074, "standard_error": 0.006, "cells": 4}, "static_dielectric_constant": {"mean": 22.197, "standard_error": 0.731, "cells": 4}, "tauc_gap_ev": {"mean": 4.628, "standard_error": 0.059, "cells": 4}, "mean_coordination": {"mean": 6.192, "standard_error": 0.043, "cells": 6}, "mean_bond_length_angstrom": {"mean": 2.265, "standard_error": 0.004, "cells": 6}, "formation_energy_ev_per_atom": {"mean": -3.565, "standard_error": 0.008, "cells": 6}, "reuss_lower_bound_on_youngs_modulus_gpa": 80.352, "neighbours": {"Al": {"O": {"number": 4.282, "median_distance_angstrom": 1.779}}, "La": {"O": {"number": 7.462, "median_distance_angstrom": 2.517}}, "O": {"Al": {"number": 0.439, "median_distance_angstrom": 1.779}, "La": {"number": 2.297, "median_distance_angstrom": 2.517}, "Ti": {"number": 0.995, "median_distance_angstrom": 1.898}}, "Ti": {"O": {"number": 5.178, "median_distance_angstrom": 1.898}}}, "spectrum": {"note": "Near and below the gap it includes the defect states that so fast a quench leaves.", "photon_energy_ev": [3.6, 4.1, 4.6, 5.1, 5.6, 6.1, 6.6, 7.1, 7.6], "epsilon_2": [0.0, 0.001, 0.038, 0.463, 1.724, 2.839, 3.459, 4.126, 4.604]}, "notes_on_the_results": {"remarks": ["HSE06's highest filled and lowest empty levels at Γ, which may be a defect's, lie 4.35, 4.66, 4.19, 4.51 eV apart in the cells. It puts the six levels on each side of the gap 1.21 eV further apart, on average, than r²SCAN does.", "Tauc's line is fitted to the cells' mean r²SCAN spectrum of independent electrons, raised by that much, where α is 30,000 to 200,000 cm⁻¹. α first reaches 10,000 cm⁻¹ at 4.75 eV and 100,000 cm⁻¹ at 5.35 eV.", "The cells' own indices are 2.080, 2.067, 2.062, 2.087, and those cells' mean density is 5.230 g/cm³."]}, "run_times": ["melt and quench on the learned potential PET-MAD-S 1.6 (with VASP's single points, to correct its pressure), 6 runs (101 to 104 atoms): 5,690 to 7,862 s each on 4 vCPUs (AMD EPYC, Intel Xeon).", "r²SCAN+rVV10 relaxation in VASP, 6 runs (101 to 104 atoms): 678 to 3,840 s each on 16 vCPUs (AMD EPYC, Intel Xeon).", "r²SCAN response to a field in VASP, 4 runs (101 to 104 atoms): 2,315 to 5,054 s each on 16 vCPUs (AMD EPYC, Intel Xeon).", "r²SCAN+rVV10 force constants in VASP, 4 runs (101 to 104 atoms): 953 to 1,773 s each on 16 vCPUs (AMD EPYC, Intel Xeon).", "r²SCAN+rVV10 elastic constants in VASP, 6 runs (101 to 104 atoms): 1,427 to 3,590 s each on 16 vCPUs (AMD EPYC, Intel Xeon).", "HSE06 levels in VASP, 4 runs (101 to 104 atoms): 304 to 617 s each on 16 vCPUs (AMD EPYC, Intel Xeon).", "r²SCAN optical spectrum in VASP, 4 runs (101 to 104 atoms): 1,102 to 1,531 s each on 16 vCPUs (AMD EPYC, Intel Xeon)."]}